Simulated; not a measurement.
{"formula": "Mn3Ge", "space_group": "Pm-3m", "property": "dilute substitutional solute", "of": {"solute": "La"}, "method": {"name": "r²SCAN supercell, relaxed in a fixed cell and corrected for its strain", "program": "dft", "known_error": "In pure non-magnetic metals, plain r²SCAN missed 22 measured heats of solution by 0.13 eV on average and up to 0.5, 32 changes of volume by 0.6 Å³ and up to 3.8, with transition metals' the worst, and 18 bindings with a vacancy by 0.07 eV and up to 0.2, and all three heats at saturation were 0.3 to 0.7 eV too high; no compound was checked; no magnet was checked in this functional."}, "notes": ["One atom of La took the place of one of Mn or Ge in an antiferromagnetic supercell of 64 atoms that repeats every 10.7 Å, and the atoms were relaxed in the fixed cell. Each of three unlike sites was calculated.", "The remaining notes are on the crystal's structure and ground state.", "A real form can lie above another if it is made at high pressure or temperature. DFT can also misrank two forms, as r²SCAN puts rutile above anatase, and hcp Co above bcc.", "A non-collinear magnetic order, of which none was calculated, may be lower.", "r²SCAN can give a metal moments that are too large, or that the real one lacks, and can choose the wrong order.", "r²SCAN's large moments on Mn made several metals' volumes over 5% too large in our tests."], "caution": "The crystal's structure or ground state is in some doubt; see the notes after the results.", "structure": {"cell": {"a": 3.809}, "sites": [["Mn", "3c", 0, 0.5, 0.5], ["Ge", "1a", 0, 0, 0]], "relaxed_in": "r²SCAN", "starting_structure": "a calculated one from the Materials Project"}, "values": {"replaces": "Mn", "heat_of_solution_from_its_element_eV": 2.09, "chemical_potential_of_the_replaced_atom_for_that_heat_from_its_element_eV": -0.05, "heat_of_solution_at_saturation_eV": 4.31, "change_of_volume_Å3_per_solute_atom": 31.9, "solute_moment_μB": 0.1}, "ground_state": {"method": "r²SCAN", "program": "dft", "energy_above_hull_meV_per_atom": 21, "magnetic_order": "antiferromagnetic"}, "notes_on_the_results": {"notes": ["Its heat of solution on Mn is 2.09 eV, counted from double hcp La (space group P6_3/mmc). By these energies the host lies above a mixture of other phases, and so can't grow in equilibrium. The conditions that those would set stand in for its growth, with a chemical potential, counted from the element at 0 K, of −0.05 eV for Mn. The heat would be 2.38 eV on Mn and 2.88 eV on Ge. At saturation the heat on Mn is 4.31 eV, with chemical potentials, counted from the elements at 0 K, of −2.22 eV for La and −0.05 eV for Mn, in equilibrium with solid Mn₄Ge from our own calculations, solid Mn₅Ge₂ from the Materials Project and solid LaMn₂Ge₂ from the Materials Project. That heat depends on how stable solid Mn₄Ge really is, for which only a predicted structure was used. The higher the heat at saturation, the less dissolves. The host lies 21 meV per atom above its competing phases of other formulas, and is taken as level with them for the chemical potentials, which is a convention: setting them by the host and some of those phases could move a heat by many times that much.", "With the La on Mn, relaxing moves the nearest atoms: 4 Ge by 0.16 to 0.27 Å outwards; 8 Mn by 0.09 Å outwards on average. The La ends 0.06 Å off the site, and as nearest neighbours has 8 Mn at 2.79 Å and 4 Ge at 2.87 to 2.94 Å. By the cell's stress and the host's bulk modulus, each atom of La would swell the crystal by 31.9 Å³, or 231% of a mean atom's volume. For the fixed cell's strain, 0.20 eV has been taken off its energy there. For a large misfit, larger cells changed the heats by up to 0.2 eV in our three tests, and may change them by more. The La has a moment of 0.10 μB. A real solute's may fluctuate or be screened, which this calculation can't show, and its size and heat depend on it. The cell has a net moment of 2.29 μB, along the solute's.", "On Mn the La would change the volume by +29.6 Å³, has next to no moment, and has 8 Mn at 2.76 to 2.82 Å and 4 Ge at 2.93 Å. On Ge it would change the volume by +20.9 Å³, has next to no moment, and has 12 Mn at 2.75 to 2.86 Å.", "No site between the atoms was calculated. Each cell was relaxed again after the La had been pushed 0.3 Å off its place, so that no symmetry could hold it. That gained no more than 0.02 eV. A lower form may still have been missed. Zero-point motion and the entropy of vibrations are left out.", "The remaining notes are on the crystal's structure and ground state.", "Another structure of this formula, one from our own calculations in space group I4/mmm, lies 15 meV per atom below the crystal.", "In its magnetic order, a distortion strains the crystal by up to 1.4% and shifts atoms by up to 0.07 Å, which is averaged out in the structure that is given."]}, "run_times": {"this_property": ["Choice of a supercell: 3 s on 16 vCPUs (AMD EPYC).", "r²SCAN single point, 6 runs (spin-polarised): from 14 s (8 atoms, 1,536 k-points) to 7.8 min (64 atoms, 192 k-points) on 16 vCPUs (AMD EPYC), summing to 17 min.", "r²SCAN relaxation in a fixed cell, 9 runs (64 atoms, 16 k-points, spin-polarised): from 73 s to 4.8 min (both of those: 6 steps) on 16 vCPUs (AMD EPYC), summing to 26 min.", "Together these used 12 vCPU-hours.", "Its runs, timed or not, include those on the perfect crystal, but not any shared ones behind its elements' energies and its competing phases."]}}